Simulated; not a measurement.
{"formula": "GdHO", "space_group": "F-43m", "property": "magnetic ground state among collinear orders", "method": {"name": "r²SCAN", "program": "dft", "known_error": "On compounds whose moments are Gd's in our tests, it told rightly whether a magnet has a net moment or is an antiferromagnet in 74 of 88, and gave a net moment to 14 of the 68 antiferromagnets. Its competing phases and elements may have used any of our builds. Put on one zero, their energies agreed within 0.13 meV per atom in nine of ten, but about one magnetic run in fifty ended in another state."}, "notes": ["The moments are spins alone, and a site's is that within a sphere whose radius is about 0.4 of its atom's shortest bond.", "The gap in r²SCAN is typically 20 to 30% too narrow, by our tests."], "caution": "Some of these results are doubtful; see the notes after them.", "values": {"magnetic_order": "antiferromagnetic", "kind_of_order_is_decided_in_this_method": true, "net_moment_μB_per_formula_unit": 0.0, "site_moments_μB": {"Gd": [6.86, -6.86]}, "list_of_orders": [{"order": "the ground state's order (spins opposed in 2/3 of the Gd–Gd pairs at 3.79 Å and 1/3 at 5.37 Å)", "energy_meV_per_magnetic_atom": -5.7}, {"order": "spins opposed in 2/3 of the Gd–Gd pairs at 3.79 Å and none at 5.37 Å", "energy_meV_per_magnetic_atom": -5.7}, {"order": "spins opposed in half of the Gd–Gd pairs at 3.79 Å and all at 5.37 Å", "energy_meV_per_magnetic_atom": -4.6}, {"order": "spins opposed in 1/3 of the Gd–Gd pairs at 3.79 Å and 1/3 at 5.37 Å", "energy_meV_per_magnetic_atom": -2.9}, {"order": "parallel spins", "energy_meV_per_magnetic_atom": 0}]}, "structure": {"cell": {"a": 5.367}, "sites": [["Gd", "4a", 0, 0, 0], ["O", "4c", 0.25, 0.25, 0.25], ["H", "4d", 0.75, 0.75, 0.75]], "relaxed_in": "r²SCAN", "starting_structure": "a calculated one from the Open Quantum Materials Database"}, "ground_state": {"method": "r²SCAN", "program": "dft", "energy_above_hull_meV_per_atom": 0}, "notes_on_the_results": {"notes": ["By their coarse meshes of k-points, the list's energies can be several meV off.", "Spins are opposed in 2/3 of the Gd–Gd pairs at 3.79 Å and in 1/3 at 5.37 Å.", "This is the lowest state found from five collinear starts. The list's distances and energies, per Gd, are from rougher runs with fewer k-points, on the structure relaxed from parallel spins. With the full k-points, and relaxed only where that promised a gain, this state lies 5.7 meV per Gd below parallel spins. Relaxing this order promised next to no gain, so its structure is the one to which the parallel start relaxed."]}}